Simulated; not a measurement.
{"formula": "K2TlTaTe4", "space_group": "I-4", "property": "band gap", "method": {"name": "HSE06, without phonons or spin–orbit coupling, but for the values that name the coupling", "program": "dft", "known_error": "In our tests on 150 semiconductors to which it gave 1 to 4 eV, HSE06 missed the measured gap by 0.3 eV on average, and was up to about 1 eV too narrow in ionic ones."}, "notes": ["The change that spin–orbit coupling makes to the gap is from HSE06 made self-consistent with it.", "In our tests on 16 gaps under 4 eV, HSE06 with the coupling was 0.2 eV narrower than measured on average, and it can be 1 eV narrower in an ionic crystal.", "Coordinates of k are in the reciprocal axes of the conventional cell."], "structure": {"cell": {"a": 8.805, "c": 8.564}, "sites": [["K", "2a", 0, 0, 0], ["K", "2c", 0, 0.5, 0.25], ["Tl", "2b", 0, 0, 0.5], ["Ta", "2d", 0, 0.5, 0.75], ["Te", "8g", 0.1706, 0.3196, 0.5828]], "relaxed_in": "r²SCAN+rVV10", "starting_structure": "a calculated one from the Alexandria database"}, "values": {"band_gap_eV": 1.65, "gap_type": "indirect", "valence_top_at": "Γ", "conduction_bottom_at": "zone-boundary point k = (1, 0, 0)", "least_direct_gap_eV": 1.89, "least_direct_gap_at": "zone-boundary point k = (1, 0, 0)", "band_gap_with_spin_orbit_eV": 1.56, "least_direct_gap_with_spin_orbit_eV": 1.73}, "ground_state": {"method": "r²SCAN+rVV10", "program": "dft", "energy_above_hull_meV_per_atom": 109, "band_gap_eV": 1.25, "band_gap_with_spin_orbit_eV": 1.18, "magnetic_order": "none"}, "run_times": {"this_property": ["HSE06 single point with band energies, 2 runs (8 atoms): 14 s (16 k-points, bands at 1 k-point) and 35 s (45 k-points, bands at 4 k-points) on 16 vCPUs (Intel Xeon).", "HSE06+SOC single point with band energies (8 atoms, 16 k-points, bands at 1 k-point): 2.3 min on 16 vCPUs (Intel Xeon).", "Together these used 50 vCPU-minutes."]}}